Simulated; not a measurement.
{"formula": "Ti2I3Br3", "space_group": "P-62m", "property": "effective masses", "method": {"name": "r²SCAN+U+rVV10 without spin–orbit coupling or phonons, as the bare bands' conductivity masses, averaged over each edge's carriers at 300 K", "program": "The DFT code and BoltzTraP2 26.3.1"}, "notes": ["A carrier's mass is the harmonic mean over directions.", "The distance to the next band is the least at one k-point, among the states within 0.1 eV of the edge.", "The masses are averaged over magnetic domains.", "Spin–orbit coupling on its heavy atoms can change the masses markedly.", "Spin–orbit coupling splits a degenerate valence top, and can make the holes' density-of-states mass lighter.", "The moments are held in their order, which a real crystal may have lost at 300 K. Another order, even of nearly the same energy, can halve or double a heavy mass.", "These masses can depend strongly on the U, and with the same U two codes differed by a quarter in one of our tests. Real carriers in such a crystal may hop as small polarons, which are left out.", "The remaining notes are on the crystal's structure and ground state.", "In our tests on five chlorides and bromides, the gap in r²SCAN with a U was up to 1.5 eV too narrow.", "r²SCAN+U+rVV10 can choose the wrong magnetic order, or give one to a crystal that really has none.", "A U can give moments to a compound with one d electron that really has none, as it does the metal SrVO₃, and VO₂, whose ions really pair."], "caution": "Some of these results are doubtful; see the notes after them.", "values": {"electron_mass_mₑ": 5.6, "electron_masses_by_direction_mₑ": {"in the ab plane": 11, "along c": 2.8}, "electron_density_of_states_mass_mₑ": 9.1, "effective_density_of_conduction_states_at_300_K_per_cm3": 6.9e+20, "distance_to_the_next_conduction_band_of_its_spin_eV": 0.0, "hole_mass_mₑ": 2.8, "hole_masses_by_direction_mₑ": {"in the ab plane": 7.9, "along c": 1.2}, "hole_density_of_states_mass_mₑ": 5.8, "effective_density_of_valence_states_at_300_K_per_cm3": 3.5e+20, "distance_to_the_next_valence_band_of_its_spin_eV": 0.0}, "structure": {"cell": {"a": 6.984, "c": 6.396}, "sites": [["Ti", "2e", 0, 0, 0.2574], ["I", "3f", 0.325, 0, 0], ["Br", "3g", 0.7016, 0, 0.5]], "relaxed_in": "r²SCAN+U+rVV10 (U = 1.4 eV on Ti)", "starting_structure": "a calculated one from the Open Quantum Materials Database"}, "ground_state": {"method": "r²SCAN+U+rVV10", "program": "dft", "energy_above_hull_meV_per_atom": 26, "magnetic_order": "antiferromagnetic"}, "notes_on_the_results": {"notes": ["Two bands of one spin meet at the conduction bottom, to within 5 meV.", "Two bands of one spin meet at the valence top, to within 5 meV.", "The magnetic cell is twice as large as the crystal's primitive cell. That folds the bands, so the next band can be the same one, brought from another wavevector."], "on_the_method": {"known_error": "We have no test on magnets or on bands as narrow as its electrons', whose masses depend strongly on the functional and the U, and whose real carriers often hop as small polarons."}}, "run_times": {"this_property": ["r²SCAN+U+rVV10 single point with band energies, 6 runs (16 atoms, 72 k-points, spin-polarised): from 15 s (bands at 27 k-points) to 5.0 min (bands at 320 k-points) on 16 vCPUs, summing to 13 min.", "BoltzTraP2, band interpolation and Boltzmann transport (16 atoms, 16 bands, 392 irreducible k-points): 4 s on 4 vCPUs (AMD EPYC).", "Together these used 3.6 vCPU-hours."]}}